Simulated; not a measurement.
{"conductor": "W (bcc)", "boundary": "Σ9 (114)[1-10] symmetric tilt boundary", "disorientation_deg": 38.9, "guest": "Al", "series": ["The resistance that guests add to the Σ9 (114)[1-10] symmetric tilt boundary of W (bcc)", "The resistance that Al adds to conductors' grain boundaries"], "method": "Landauer transmission at zero bias between two semi-infinite perfect crystals, from plane-wave PAW DFT in our DFT code, in r²SCAN, PBEsol, LAK (the meta-GGA of Lebeda, Aschebrock and Kümmel) and PBEsol+SOC (with spin–orbit coupling), all on one structure. The junction's potential comes from a slab of 65 atoms, with about 15 Å or more of each crystal, k-points that span 38 Å or more, a Gaussian smearing of 0.1 eV and no search for lower electronic states. Each crystal's potential comes from a bulk run of its own. The plane waves fade out smoothly around 330 eV in r²SCAN, 330 eV in PBEsol, 570 eV in LAK and 330 eV in PBEsol+SOC. The conductance per area, G, is averaged over the electrons' energies at 300 K, with the atoms at rest, and is summed over 1,337 inequivalent k-points in r²SCAN, which the program refined. With G₁ and G₂ the perfect crystals' ballistic conductances, the specific resistance is 1/G − (1/G₁ + 1/G₂)/2, a formula that takes the arriving electrons' directions to be randomised. 1 fΩ m² is 10⁻¹⁵ Ω m². Those sizes and methods are of the cell with 4.69 guests per nm². The clean boundary has the same cutoffs, in its own repeat.", "structure_found_by": "The clean boundary is flat, ordered and at 0 K. 4,197 trials on interatomic potentials, ranked by the learned potential PET-MAD, proposed its forms. r²SCAN relaxed the best in a periodic bicrystal, whose boundaries are about 13 Å apart, and this is the lowest that ended soundly, or the simplest that ties with it. It was then set between two perfect crystals at r²SCAN's lattice, which were held at the offset of that bicrystal's grains, and r²SCAN relaxed the 19 Å between them again, in a slab with about 7 Å or more of each. At 1.17 guests per nm², a learned potential proposed the guest's sites, r²SCAN relaxed 6 of them, and the lowest sound one was taken. Each denser cell starts from that site in a smaller repeat, with no new search, so it needn't be the lowest form at its coverage, and whether it would form wasn't calculated. Every cell was relaxed as a bicrystal with guests at one of its two boundaries, whose grains could part and slide, and then between perfect crystals as the clean one was. The guests are an ordered array, and not a random one. The dilute guest had no moment over 0.1 μB, so no cell has spin.", "tests": "On 15 ordered grain boundaries in 11 conductors, 25 Å of each crystal in the slab changed the resistance by at most 0.5%. Relaxing a region about 10 Å thicker around each of those boundaries changed its resistance by at most 2%. As a second code, SIESTA with TBtrans repeated 200 of our smaller ordered boundaries in PBEsol, on the same structures and by the same formula. Of those, 95 had a guest, and 183 were drawn at random. It gave no result on 2 more. Our DFT code's whole resistance differed from SIESTA's by a median 1.3%, and by at most 20%. In seven null tests, in which the guest was the host's own atom in a shaken supercell, the resistance came within 1.5% of the clean boundary's, and our margin for a real change is twice that. Without the refined run, what the guests add in the main method moved by a median 0.2% of the clean boundary's resistance, and by at most 3%, in 51 cells of 19 cases. A null test at copper's coherent twin was then 3.6% off, so without that run the margin is 7% at a boundary that reflects under a tenth.", "lab_check": "We found no usable measurement of what a known amount of an impurity adds to a boundary's resistance. On elemental metals' clean boundaries this method missed its lab check, as in earlier studies, since real polycrystals resisted up to several times as much.", "the_dilute_site": {"about": "In r²SCAN, PBEsol and RPBE, on r²SCAN's structures, scaled to each method's lattice, at a fixed length and at 0 K. A negative energy favours the boundary over the guest's lowest site in the bulk. In 20 tests, twice the area moved such an energy by about 0.04 eV on average (3 to 6% of the mean size), and by 0.2 eV at most. The lab check above isn't of these energies.", "sort": "in place of W", "distance_from_the_boundary's_plane_A": 0.06, "segregation_energy_eV": {"r²SCAN": -0.74, "PBEsol": -0.63, "RPBE": -0.61}}, "by_coverage": [{"guests_per_nm2": 1.17, "guests'_spacing_along_their_rows_and_between_those_A": [9.0, 9.5], "doubts": ["Some of these results are doubtful; see the notes after them."], "results": {"r²SCAN": {"specific_resistance_fOhm_m2": 1.36, "conductance_per_fOhm_m2": 0.3988, "perfect_crystal's_ballistic_conductance_per_fOhm_m2": 0.87, "percent_of_channels_reflected": 54.2, "program's_estimate_of_the_k_sum's_error_in_the_conductance_percent": 0.8}, "PBEsol": {"specific_resistance_fOhm_m2": 1.26, "conductance_per_fOhm_m2": 0.4332, "perfect_crystal's_ballistic_conductance_per_fOhm_m2": 0.954, "percent_of_channels_reflected": 54.6, "program's_estimate_of_the_k_sum's_error_in_the_conductance_percent": 0.8}, "LAK": {"specific_resistance_fOhm_m2": 1.59, "conductance_per_fOhm_m2": 0.3456, "perfect_crystal's_ballistic_conductance_per_fOhm_m2": 0.766, "percent_of_channels_reflected": 54.9, "program's_estimate_of_the_k_sum's_error_in_the_conductance_percent": 0.8}, "PBEsol+SOC": {"specific_resistance_fOhm_m2": 1.54, "conductance_per_fOhm_m2": 0.3598, "perfect_crystal's_ballistic_conductance_per_fOhm_m2": 0.808, "percent_of_channels_reflected": 55.5, "program's_estimate_of_the_k_sum's_error_in_the_conductance_percent": 0.9}}, "clean_boundary's_specific_resistance_fOhm_m2": {"r²SCAN": 1.32, "PBEsol": 1.22, "LAK": 1.54, "PBEsol+SOC": 1.6}, "added_resistance_fOhm_m2": {"r²SCAN": 0.03, "PBEsol": 0.03, "LAK": 0.04, "PBEsol+SOC": -0.06}, "added_as_percent_of_the_clean": {"r²SCAN": 3, "PBEsol": 3, "LAK": 3, "PBEsol+SOC": -3}, "agreement": "The change is within our margin of 3% in some of the methods.", "in_r²SCAN": {"guest's_neighbours_within_1.25_times_its_shortest_bonds_A": {"W": [2.6, 2.61, 2.67, 2.67, 2.67, 2.67, 2.7, 2.92, 2.93, 2.99, 2.99]}, "widening_over_the_clean_boundary_A": -0.05, "grains'_slide_from_the_start_A": 0.02, "largest_change_in_a_distance_under_3.5_A_from_the_start_A": 0.06, "guest's_Bader_charge_e": 1.6}, "notes_on_the_results": {"doubts": ["The methods differ by more than twofold on what the guest adds, so its size is unsettled.", "In r²SCAN and PBEsol and LAK and PBEsol+SOC this cell or the clean one lacks the second, refined self-consistent run, so their difference is less sure.", "In the transmission's longer slab r²SCAN leaves a force of 0.12 eV/Å on a relaxed atom."]}}, {"guests_per_nm2": 2.35, "guests'_spacing_along_their_rows_and_between_those_A": [5.3, 8.1], "doubts": ["Some of these results are doubtful; see the notes after them."], "results": {"r²SCAN": {"specific_resistance_fOhm_m2": 1.42, "conductance_per_fOhm_m2": 0.3888, "perfect_crystal's_ballistic_conductance_per_fOhm_m2": 0.87, "percent_of_channels_reflected": 55.3, "program's_estimate_of_the_k_sum's_error_in_the_conductance_percent": 0.7}, "PBEsol": {"specific_resistance_fOhm_m2": 1.31, "conductance_per_fOhm_m2": 0.4244, "perfect_crystal's_ballistic_conductance_per_fOhm_m2": 0.952, "percent_of_channels_reflected": 55.4, "program's_estimate_of_the_k_sum's_error_in_the_conductance_percent": 0.7}, "LAK": {"specific_resistance_fOhm_m2": 1.69, "conductance_per_fOhm_m2": 0.3337, "perfect_crystal's_ballistic_conductance_per_fOhm_m2": 0.765, "percent_of_channels_reflected": 56.4, "program's_estimate_of_the_k_sum's_error_in_the_conductance_percent": 0.7}, "PBEsol+SOC": {"specific_resistance_fOhm_m2": 1.63, "conductance_per_fOhm_m2": 0.3481, "perfect_crystal's_ballistic_conductance_per_fOhm_m2": 0.807, "percent_of_channels_reflected": 56.9, "program's_estimate_of_the_k_sum's_error_in_the_conductance_percent": 0.7}}, "clean_boundary's_specific_resistance_fOhm_m2": {"r²SCAN": 1.32, "PBEsol": 1.22, "LAK": 1.54, "PBEsol+SOC": 1.6}, "added_resistance_fOhm_m2": {"r²SCAN": 0.1, "PBEsol": 0.08, "LAK": 0.15, "PBEsol+SOC": 0.04}, "added_as_percent_of_the_clean": {"r²SCAN": 7, "PBEsol": 7, "LAK": 10, "PBEsol+SOC": 2}, "agreement": "The change is within our margin of 3% in some of the methods.", "in_r²SCAN": {"guest's_neighbours_within_1.25_times_its_shortest_bonds_A": {"W": [2.59, 2.6, 2.65, 2.65, 2.66, 2.66, 2.71, 2.89, 2.89, 2.97, 3.0]}, "widening_over_the_clean_boundary_A": -0.11, "grains'_slide_from_the_start_A": 0.04, "largest_change_in_a_distance_under_3.5_A_from_the_start_A": 0.11, "guest's_Bader_charge_e": 1.64}, "notes_on_the_results": {"doubts": ["The methods differ by more than twofold on what the guest adds, so its size is unsettled.", "In r²SCAN and PBEsol and LAK and PBEsol+SOC this cell or the clean one lacks the second, refined self-consistent run, so their difference is less sure.", "In the transmission's longer slab r²SCAN leaves a force of 0.11 eV/Å on a relaxed atom."]}}, {"guests_per_nm2": 4.69, "guests'_spacing_along_their_rows_and_between_those_A": [4.5, 4.8], "doubts": ["Some of these results are doubtful; see the notes after them."], "results": {"r²SCAN": {"specific_resistance_fOhm_m2": 1.79, "conductance_per_fOhm_m2": 0.3401, "perfect_crystal's_ballistic_conductance_per_fOhm_m2": 0.87, "percent_of_channels_reflected": 60.9, "program's_estimate_of_the_k_sum's_error_in_the_conductance_percent": 0.7}, "PBEsol": {"specific_resistance_fOhm_m2": 1.64, "conductance_per_fOhm_m2": 0.3712, "perfect_crystal's_ballistic_conductance_per_fOhm_m2": 0.952, "percent_of_channels_reflected": 61.0, "program's_estimate_of_the_k_sum's_error_in_the_conductance_percent": 0.7}, "LAK": {"specific_resistance_fOhm_m2": 2.07, "conductance_per_fOhm_m2": 0.2964, "perfect_crystal's_ballistic_conductance_per_fOhm_m2": 0.764, "percent_of_channels_reflected": 61.2, "program's_estimate_of_the_k_sum's_error_in_the_conductance_percent": 0.7}, "PBEsol+SOC": {"specific_resistance_fOhm_m2": 2.14, "conductance_per_fOhm_m2": 0.2958, "perfect_crystal's_ballistic_conductance_per_fOhm_m2": 0.807, "percent_of_channels_reflected": 63.4, "program's_estimate_of_the_k_sum's_error_in_the_conductance_percent": 0.7}}, "clean_boundary's_specific_resistance_fOhm_m2": {"r²SCAN": 1.32, "PBEsol": 1.22, "LAK": 1.54, "PBEsol+SOC": 1.6}, "added_resistance_fOhm_m2": {"r²SCAN": 0.47, "PBEsol": 0.42, "LAK": 0.52, "PBEsol+SOC": 0.54}, "added_as_percent_of_the_clean": {"r²SCAN": 35, "PBEsol": 34, "LAK": 34, "PBEsol+SOC": 34}, "agreement": "All 4 methods with a value have it raise the resistance, by 34% to 35%.", "in_r²SCAN": {"guest's_neighbours_within_1.25_times_its_shortest_bonds_A": {"W": [2.59, 2.59, 2.63, 2.63, 2.63, 2.63, 2.73, 2.83, 2.84, 3.02, 3.02]}, "widening_over_the_clean_boundary_A": -0.25, "grains'_slide_from_the_start_A": 0.07, "largest_change_in_a_distance_under_3.5_A_from_the_start_A": 0.22, "guest's_Bader_charge_e": 1.7}, "notes_on_the_results": {"doubts": ["In r²SCAN and PBEsol and LAK and PBEsol+SOC this cell or the clean one lacks the second, refined self-consistent run, so their difference is less sure.", "In the transmission's longer slab r²SCAN leaves a force of 0.11 eV/Å on a relaxed atom."]}}], "the_boundary": {"about": "In r²SCAN, for the clean boundary in the periodic bicrystal. A bond joins atoms within 3.83 Å. An atom is disturbed if its neighbours lie, as a root mean square, over a tenth of the shortest bond from their places in either grain.", "lattice_constants_A": [3.169, 3.169, 3.169], "energy_J_m2": 2.654, "excess_volume_A3_per_A2": 0.35, "repeat's_area_A2": 21.3, "the_boundary's_plane_is": "no mirror or glide plane", "disturbed_atoms_per_nm2": 28.2, "net_bonds_missing_per_nm2": 14.1, "shortest_distances_A": {"bicrystal": {"W–W": 2.59}, "bulk": {"W–W": 2.74}}}, "structure_at_4.69_guests_per_nm2": {"guest's_place_among_the_atoms_between_counted_from_0": 12, "repeat_in_the_plane_A": [[4.4816, 0.0, 0.0], [-2.2408, 4.7535, 0.0]], "lower_crystal": {"fills_the_heights_below_A": 3.235, "vectors_A": [[-4.4816, 0.0, 0.0], [-2.2408, -4.7535, 0.0], [2.2408, 2.1127, 0.7469]], "atoms_A": [["W", 1.12, 2.412, 6.596]]}, "atoms_between_A": [["W", 1.12, 3.467, 3.604], ["W", 1.12, 0.823, 4.354], ["W", -1.121, 2.935, 5.101], ["W", 3.36, 0.297, 5.842], ["W", 1.12, 2.409, 6.599], ["W", -1.121, 4.523, 7.347], ["W", 3.36, 1.885, 8.093], ["W", 1.119, 4.005, 8.811], ["W", 1.119, 1.327, 9.582], ["W", -1.121, 3.463, 10.329], ["W", 3.36, 0.787, 11.07], ["W", 1.119, 2.957, 11.698], ["Al", -1.121, 2.509, 12.999], ["W", 1.119, 0.482, 12.984], ["W", 1.12, 2.968, 14.3], ["W", 3.36, 0.791, 14.931], ["W", -1.121, 3.468, 15.67], ["W", 1.119, 1.33, 16.41], ["W", 1.119, 4.01, 17.187], ["W", 3.36, 1.888, 17.904], ["W", -1.121, 4.526, 18.651], ["W", 1.119, 2.409, 19.394], ["W", 3.36, 0.295, 20.157], ["W", -1.121, 2.934, 20.895], ["W", 1.119, 0.821, 21.644]], "upper_crystal": {"fills_the_heights_above_A": 22.013, "vectors_A": [[4.4816, 0.0, 0.0], [2.2408, 4.7535, 0.0], [-2.2408, -2.1127, 0.7469]], "atoms_A": [["W", 1.119, 2.407, 19.399]]}}, "run_times": ["r²SCAN relaxation between two leads, in our DFT code, 2 runs (43 atoms): 42 to 213 s each on 16 vCPUs (AMD EPYC, Intel Xeon).", "r²SCAN relaxation of a bicrystal and its third vector, in our DFT code, 2 runs (136 atoms): 104 to 174 s each on 32 vCPUs (AMD EPYC, Intel Xeon).", "r²SCAN relaxation between two leads, in our DFT code, 2 runs (86 to 172 atoms): 130 to 378 s each on 32 vCPUs (AMD EPYC).", "r²SCAN transmission in our DFT code, 2 runs (130 to 260 atoms): 4,091 to 9,186 s each on 32 vCPUs (AMD EPYC).", "PBEsol transmission in our DFT code, 2 runs (130 to 260 atoms): 2,480 to 5,119 s each on 32 vCPUs (AMD EPYC, Intel Xeon).", "LAK transmission in our DFT code, 2 runs (130 to 260 atoms): 6,058 to 24,693 s each on 32 vCPUs (Intel Xeon).", "PBEsol+SOC transmission in our DFT code, 2 runs (130 to 260 atoms): 815 to 1,944 s each on one H100.", "r²SCAN transmission in our DFT code, 2 runs (65 atoms): 1,376 to 2,904 s each on 16 vCPUs (AMD EPYC 9755, Intel Xeon).", "PBEsol transmission in our DFT code, 2 runs (65 atoms): 1,650 to 2,180 s each on 16 vCPUs (Intel Xeon, Intel Xeon Platinum 8375C).", "LAK transmission in our DFT code, 2 runs (65 atoms): 1,967 to 7,750 s each on 16 vCPUs (Intel Xeon).", "PBEsol+SOC transmission in our DFT code, 2 runs (65 atoms): 3,596 to 4,596 s each on 32 vCPUs (AMD EPYC, Intel Xeon).", "r²SCAN relaxation of a bicrystal and its third vector, in our DFT code, 4 runs (34 to 68 atoms): 67 to 336 s each on 16 vCPUs (Intel Xeon, Intel Xeon 6975P-C)."]}